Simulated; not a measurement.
{"formula": "Cs2Pt3Se4", "space_group": "Fmmm", "property": "shifts of the vibrations at Γ with pressure", "method": {"name": "harmonic modes at Γ, from force constants by displacements in r²SCAN+rVV10, in cells with 2% less and more volume, with the shape and atoms relaxed", "program": "The DFT code, with our own scripts for the modes and their slopes", "known_error": "In our tests on 14 insulators without moments, half of 62 measured slopes, all under 10 cm⁻¹ per GPa, were met within 0.4, and nine in ten within 1.1."}, "notes": ["A Grüneisen parameter is −d ln ν/d ln V, and a slope is that times the frequency over the bulk modulus, both at zero pressure and 0 K.", "In our tests, two codes' Grüneisen parameters differed by up to 0.15 for lines above 170 cm⁻¹, and mostly by up to 0.4 for those from 90 to 150, and none under 90 was compared. For a line near 90 cm⁻¹ that pressure softens fast, they were −5.9 and −4.4.", "Polar modes are taken at their transverse frequencies.", "The values leave out spin–orbit coupling.", "The remaining notes are on the crystal's structure and ground state.", "The gap in r²SCAN+rVV10 is typically 20 to 30% too narrow, by our tests."], "structure": {"cell": {"a": 6.613, "b": 11.379, "c": 13.627}, "sites": [["Cs", "8i", 0, 0, 0.3525], ["Pt", "4a", 0, 0, 0], ["Pt", "8e", 0.25, 0.25, 0], ["Se", "16m", 0, 0.1674, 0.1157]], "relaxed_in": "r²SCAN+rVV10", "starting_structure": "a calculated one from the Materials Project"}, "values": {"highest_mode_slope_cm-1_per_GPa": 3.0, "highest_mode_gruneisen_parameter": 0.3, "least_gruneisen_parameter_of_modes_from_50_cm-1": -0.3, "modes": [{"frequency_cm-1": 52, "symmetry": "B1u", "allowed_in": "infrared", "gruneisen_parameter": 3.1, "slope_cm-1_per_GPa": 6.8, "kinetic_energy_and_motion": "Cs 74%, Pt 16%"}, {"frequency_cm-1": 53, "symmetry": "B3g", "allowed_in": "Raman", "gruneisen_parameter": 2.4, "slope_cm-1_per_GPa": 5.3, "kinetic_energy_and_motion": "Cs 100%"}, {"frequency_cm-1": 59, "symmetry": "B2g", "allowed_in": "Raman", "gruneisen_parameter": 1.7, "slope_cm-1_per_GPa": 4.1, "kinetic_energy_and_motion": "Cs 100%"}, {"frequency_cm-1": 59, "symmetry": "B3u", "allowed_in": "infrared", "gruneisen_parameter": 1.6, "slope_cm-1_per_GPa": 4.1, "kinetic_energy_and_motion": "Cs 68%, Pt 25%"}, {"frequency_cm-1": 61, "symmetry": "B3u", "allowed_in": "infrared", "gruneisen_parameter": 0.3, "slope_cm-1_per_GPa": 0.8, "kinetic_energy_and_motion": "Pt 90%"}, {"frequency_cm-1": 65, "symmetry": "B2u", "allowed_in": "infrared", "gruneisen_parameter": 2.3, "slope_cm-1_per_GPa": 6.3, "kinetic_energy_and_motion": "Cs 77%, Pt 16%"}, {"frequency_cm-1": 68, "symmetry": "Ag", "allowed_in": "Raman", "gruneisen_parameter": 3.0, "slope_cm-1_per_GPa": 8.5, "kinetic_energy_and_motion": "Cs 100%"}, {"frequency_cm-1": 86, "symmetry": "B1u", "allowed_in": "infrared", "gruneisen_parameter": 0.3, "slope_cm-1_per_GPa": 1.1, "kinetic_energy_and_motion": "Pt 59%, Se 38%"}, {"frequency_cm-1": 88, "symmetry": "Au", "allowed_in": "neither Raman nor infrared", "gruneisen_parameter": 0.0, "slope_cm-1_per_GPa": -0.1, "kinetic_energy_and_motion": "Pt 61%, Se 39%"}, {"frequency_cm-1": 98, "symmetry": "B3u", "allowed_in": "infrared", "gruneisen_parameter": -0.1, "slope_cm-1_per_GPa": -0.5, "kinetic_energy_and_motion": "Pt 82%, Se 18%"}, {"frequency_cm-1": 98, "symmetry": "B2u", "allowed_in": "infrared", "gruneisen_parameter": -0.3, "slope_cm-1_per_GPa": -1.2, "kinetic_energy_and_motion": "Pt 82%, Se 18%"}, {"frequency_cm-1": 134, "symmetry": "B2u", "allowed_in": "infrared", "gruneisen_parameter": -0.2, "slope_cm-1_per_GPa": -0.9, "kinetic_energy_and_motion": "Pt 50%, Se 50%"}, {"frequency_cm-1": 163, "symmetry": "B2g", "allowed_in": "Raman", "gruneisen_parameter": 0.3, "slope_cm-1_per_GPa": 2.2, "kinetic_energy_and_motion": "Se 100%; stretches Pt–Se"}, {"frequency_cm-1": 164, "symmetry": "B3g", "allowed_in": "Raman", "gruneisen_parameter": 0.3, "slope_cm-1_per_GPa": 2.3, "kinetic_energy_and_motion": "Se 100%; stretches Pt–Se"}, {"frequency_cm-1": 183, "symmetry": "B1g", "allowed_in": "Raman", "gruneisen_parameter": 0.34, "slope_cm-1_per_GPa": 2.6, "kinetic_energy_and_motion": "Se 100%; stretches Pt–Se"}, {"frequency_cm-1": 183, "symmetry": "B1u", "allowed_in": "infrared", "gruneisen_parameter": 0.19, "slope_cm-1_per_GPa": 1.5, "kinetic_energy_and_motion": "Se 60%, Pt 40%; stretches Pt–Se"}, {"frequency_cm-1": 183, "symmetry": "Au", "allowed_in": "neither Raman nor infrared", "gruneisen_parameter": 0.43, "slope_cm-1_per_GPa": 3.3, "kinetic_energy_and_motion": "Se 61%, Pt 39%; stretches Pt–Se"}, {"frequency_cm-1": 184, "symmetry": "Ag", "allowed_in": "Raman", "gruneisen_parameter": 0.39, "slope_cm-1_per_GPa": 3.0, "kinetic_energy_and_motion": "Se 100%; stretches Pt–Se"}, {"frequency_cm-1": 192, "symmetry": "B1u", "allowed_in": "infrared", "gruneisen_parameter": 0.29, "slope_cm-1_per_GPa": 2.4, "kinetic_energy_and_motion": "Se 66%, Pt 34%; stretches Pt–Se"}, {"frequency_cm-1": 201, "symmetry": "B3g", "allowed_in": "Raman", "gruneisen_parameter": 0.52, "slope_cm-1_per_GPa": 4.4, "kinetic_energy_and_motion": "Se 100%; stretches Pt–Se"}, {"frequency_cm-1": 207, "symmetry": "B2u", "allowed_in": "infrared", "gruneisen_parameter": 0.25, "slope_cm-1_per_GPa": 2.2, "kinetic_energy_and_motion": "Pt 53%, Se 47%; stretches Pt–Se"}, {"frequency_cm-1": 210, "symmetry": "B3u", "allowed_in": "infrared", "gruneisen_parameter": 0.39, "slope_cm-1_per_GPa": 3.5, "kinetic_energy_and_motion": "Pt 53%, Se 47%; stretches Pt–Se"}, {"frequency_cm-1": 225, "symmetry": "B2u", "allowed_in": "infrared", "gruneisen_parameter": 0.5, "slope_cm-1_per_GPa": 4.7, "kinetic_energy_and_motion": "Se 50%, Pt 50%; stretches Pt–Se"}, {"frequency_cm-1": 239, "symmetry": "Ag", "allowed_in": "Raman", "gruneisen_parameter": 0.3, "slope_cm-1_per_GPa": 3.0, "kinetic_energy_and_motion": "Se 100%; stretches Pt–Se"}], "bulk_modulus_GPa": 24, "percent_change_of_axes_for_1_percent_of_volume": {"a": 0.18, "b": 0.08, "c": 0.74}}, "ground_state": {"method": "r²SCAN+rVV10", "program": "dft", "energy_above_hull_meV_per_atom": 0, "magnetic_order": "none"}, "notes_on_the_results": {"notes": ["A separate calculation of its harmonic spectrum, by frozen waves, found no imaginary mode at its own wavevectors."]}, "run_times": {"this_property": ["r²SCAN+rVV10 relaxation in a fixed cell, 6 runs (9 atoms, 189 k-points): from 8 s (1 step) to 56 s (4 steps) on 16 vCPUs (AMD EPYC), summing to 2.1 min.", "r²SCAN+rVV10 finite-difference Γ-point phonons with their ground state, 3 runs (9 atoms, 63 k-points): 53 to 79 s each on 16 vCPUs (Intel Xeon), summing to 3.4 min.", "Together these used 88 vCPU-minutes."]}}